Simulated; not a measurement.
{"formula": "Sr3IO7", "space_group": "Cm", "property": "magnetic ordering temperature, exchange couplings and magnons", "method": {"name": "r²SCAN fit to collinear orders' energies, with a classical Monte Carlo", "program": "The DFT code and UppASD 6.0.2", "known_error": "Our tests had too few crystals with such spins to give its error."}, "notes": ["The couplings are from the energies of collinear orders, with the relaxed crystal held. 10 runs were made, in cells of up to 22 atoms. The k-meshes have 30 to 36 points.", "They are fitted to E = −Σ J e·e over pairs of unit vectors, so a positive J favours parallel spins. There are 5 couplings, out to 8.0 Å, which take in those of longer bonds. They have as many terms as there are energies, so nothing tests the fit.", "The magnons are from linear spin-wave theory without anisotropy.", "The Curie–Weiss temperature is much rougher than an ordering temperature, and can have the wrong sign where couplings compete.", "A coupling's neighbours are the number of such pairs that an atom of its first site has, on average.", "With the same couplings, quantum spins S would have mean-field and Curie–Weiss temperatures (S + 1)/S times as large as these classical ones.", "An element's sites are numbered as they come in the structure.", "The values leave out spin–orbit coupling.", "The remaining notes are on the crystal's structure and ground state.", "Where the moments lie on non-metals, the gap in r²SCAN can be far narrower than a hybrid functional's.", "r²SCAN can choose the wrong magnetic order, or give one to a crystal that really has none."], "caution": "Some of these results are doubtful; see the notes after them.", "values": {"neel_temperature_K": 1.4, "mean_field_temperature_K": 3.6, "curie_weiss_temperature_K": -2.5, "model_keeps_the_order": true, "magnon_bandwidth_meV": 2.1, "fastest_magnon_speed_km_per_s": 1.8, "slowest_magnon_speed_km_per_s": 0.29, "mean_spins_with_what_they_induce_μB": {"O3": 1.0}, "chief_couplings": [{"pair": "O3–O3", "distance_Å": 5.69, "neighbours": 4, "spins": "opposed", "J_meV": 0.03}, {"pair": "O3–O3", "distance_Å": 6.24, "neighbours": 2, "spins": "opposed", "J_meV": -0.02}, {"pair": "O3–O3", "distance_Å": 6.64, "neighbours": 4, "spins": "parallel", "J_meV": 0.03}, {"pair": "O3–O3", "distance_Å": 7.13, "neighbours": 2, "spins": "opposed", "J_meV": -0.43}, {"pair": "O3–O3", "distance_Å": 7.95, "neighbours": 2, "spins": "parallel", "J_meV": 0.01}]}, "structure": {"cell": {"a": 8.128, "b": 7.952, "c": 6.237, "beta": 122.29}, "sites": [["Sr", "2a", 0, 0, 0], ["Sr", "4b", 0.0024, 0.28, 0.5056], ["I", "2a", 0.4965, 0, 0.0001], ["O", "2a", 0.3445, 0, 0.1488], ["O", "2a", 0.6559, 0, 0.8605], ["O", "2a", 0.9765, 0, 0.6004], ["O", "4b", 0.1462, 0.3244, 0.2288], ["O", "4b", 0.3455, 0.17, 0.7652]], "relaxed_in": "r²SCAN", "starting_structure": "a calculated one from the Alexandria database"}, "ground_state": {"method": "r²SCAN", "program": "dft", "energy_above_hull_meV_per_atom": 160, "magnetic_order": "antiferromagnetic"}, "notes_on_the_results": {"notes": ["No d or f shell in it has a moment of over 0.25 μB, so the model takes the atoms with the largest moments for its spins. Such moments needn't act as rigid spins, so its temperatures may be far off.", "All of one atom's couplings add up to: O3 +0.94 meV. In such a sum each counts as positive where it favours this order. In the model, parallel spins lie 0.79 meV per spin above this order, with the structure held.", "In the model this order is stable against every small turn, so no spiral, canting or other order lies lower."]}, "run_times": {"this_property": ["r²SCAN single point, 4 runs (22 atoms, 30 k-points, spin-polarised): 43 to 62 s each on 4 vCPUs (Intel Xeon), summing to 3.6 min.", "r²SCAN single point, 6 runs (22 atoms, spin-polarised): from 9 s (32 k-points) to 33 s (36 k-points) on 16 vCPUs, summing to 2.2 min.", "UppASD, classical Heisenberg Monte Carlo temperature scan with the model's ground state and spin waves (2 spins and 14 couplings per cell, supercells of some thousands of spins): 22 s on 16 vCPUs (AMD EPYC).", "Together these used 56 vCPU-minutes."]}}